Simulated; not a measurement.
{"material": "P6₃/mmc V₂AlC(0001) on P-3m1 Sb₂Te(0001)", "family": "joints between two conductors", "design": {"substrate": "Sb2Te", "film": "V2AlC", "fit": 1}, "method": "One abrupt interface between two stoichiometric slabs in vacuum, at 0 K, with the film strained to the substrate. Indices are on the axes of each space group's standard setting. Each crystal was relaxed beforehand in r²SCAN+rVV10 in VASP. The learned potential PET-MAD ranked its faces and endings, and with D3 chose the arrangement, and but for magnetic metals and some other magnets set the film's thinning and inner displacements and each slab's far face, which DFT holds as they are. r²SCAN+rVV10 in our DFT code (PAW, 480 eV, dipole correction) relaxed up to 6 Å on each side of the interface, and the same atoms of each slab alone, for up to three pairs of endings. The values are those of the pair with the highest work of separation less the cost of its two cuts, which is the potential's less what the bare slabs gain in DFT.", "check_against_measurements": {"summary": "The works were compared with published values for 30 pairs. The 6 pairs of solid elements, whose values rest on estimated surface energies, were 0.27 J/m² off (root mean square), but the 24 of a metal on a carbide, nitride or boride, mostly measured as liquid drops and then raised by 28% (the median by which the solid metals' calculated surface energies exceed their liquids' measured surface tensions), were 1.3 J/m² too high on average, and their differences hardly beat predicting none (1.15 against 1.26 J/m²). The work functions of 41 faces, nearly all of elements, were 0.31 eV off, and 0.11 eV too low on average. Works between other compounds, and the distance, are unchecked. About a fifth of the library was added after this comparison: most of its magnets, ordered alloys and semimetals, every crystal of over 24 atoms, and those with Pr, Nd or a noble gas.", "properties": {"work of separation": {"bar": "missed, with an error in a change of 1.18 J/m², against a bar of 0.45 and 1.44 for predicting no change", "least_change_taken_as_resolved": "1.45 J/m²"}, "contact potential": {"bar": "missed, with an error in a change of 0.41 eV, against a bar of 0.30 and 0.82 for predicting no change", "least_change_taken_as_resolved": "0.45 eV"}}}, "warnings": ["Nothing tests how far the two crystals would react in time, or whether this interface could be grown. Other faces, endings or oxygen contents can give very different values."], "caution": "Some of these results are doubtful; see the notes after them.", "substrate": {"formula": "Sb2Te", "space_group": "P-3m1", "lattice_lengths_A": [4.316, 4.316, 17.768], "face": "(0001)", "cells_in_the_ending": 1, "outer_planes_before_relaxing": "Sb, Sb at 1.5 Å", "on_the_relaxed_bare_face": "each element's outermost atom lies at a depth of 0.0 Å for Sb and 7.9 Å for Te", "bare_work_function_eV": 4.34}, "film": {"formula": "V2AlC", "space_group": "P6_3/mmc", "lattice_lengths_A": [2.88, 2.88, 13.097], "face": "(0001)", "cells_in_the_ending": 1, "outer_planes_before_relaxing": "V, C at 1.1 Å, V at 2.3 Å", "on_the_relaxed_bare_face": "each element's outermost atom lies at a depth of 0.0 Å for V, 1.0 Å for C and 4.4 Å for Al", "note": "The lattice lengths are the unstrained crystal's, and the bare levels the strained film's.", "bare_work_function_eV": 4.91}, "fit": "9 cells of V₂AlC(0001) on 4 of Sb₂Te(0001), with [2-1-10] along [11-20], in 64.5 Å² and 108 atoms; the film is strained by −0.1% and −0.1% in the plane and +0.1% along its normal", "values": {"work_of_separation_J_per_m2": 2.01, "shortest_distance_across_A": 2.54, "contact_potential_eV": 0.57}, "standard_errors": {"work_of_separation_J_per_m2": 0.05, "contact_potential_eV": 0.07}, "definitions": {"work_of_separation_J_per_m2": "The energy to part the interface into two relaxed slabs, with the film still strained.", "shortest_distance_across_A": "The shortest distance between an atom of the substrate and one of the film.", "contact_potential_eV": "The film's work function less the substrate's, on the bare faces that join.", "standard_errors": "Rough allowances for tied endings, a field in a slab, charge in r²SCAN's bands or a semimetal's gap on the k-mesh. They aren't statistical, and leave out the method's own error."}, "search": ["the learned potential PET-MAD, with D3's dispersion, relaxed 64 placings of 4 pairs of endings, and has a work of separation of 2.56 J/m² for this one", "Sb₂Te ends, before relaxing and in one cell of its face, in Sb, Sb at 1.5 Å", "V₂AlC ends, before relaxing and in one cell of its face, in V, C at 1.1 Å, V at 2.3 Å"], "other_endings": ["in the same DFT with Sb₂Te ending in Te, Sb at 1.7 Å, which ranks 0.10 J/m² behind: contact potential +0.50 eV and work of separation 1.91 J/m², with a bare work function of 4.41 eV for Sb₂Te and V–Te nearest across (its joined cell's furthest atom, of Sb, moved 0.51 Å)", "in the same DFT with V₂AlC ending in Al, V at 2.1 Å, which ranks 1.07 J/m² behind: contact potential −0.09 eV and work of separation 0.89 J/m², with a bare work function of 4.25 eV for V₂AlC and Al–Sb nearest across (its joined cell's furthest atom, of Sb, moved 0.37 Å)", "another pair of endings ties with the first, in this ranking or in the potential's alone, so its values could have come first"], "bonding": "shortest distance across 2.54 Å (V–Sb, the film's atom first); contacts within 1.17 times their covalent radii and 0.7 Å of both atoms' shortest: V–Sb 15.5 per nm² at 2.54–3.19 Å", "structure": {"cell_A": [[8.631, 0.0, 0.0], [-4.316, 7.475, 0.0], [0.0, 0.0, 43.2]], "symbols": "Te Sb Te Sb Te Sb Sb Sb Sb Te Sb Te Sb Te Sb Sb Sb Sb Te Sb Te Sb Te Sb Sb Sb Sb Te Sb Te Sb Te Sb Sb Sb Sb Al V C V Al V C V Al V C V Al V C V Al V C V Al V C V Al V C V Al V C V Al V C V Al V C V Al V C V Al V C V Al V C V Al V C V Al V C V Al V C V Al V C V Al V C V", "substrate_atoms": 36, "positions_from_the_learned_potential_A": [[0.0, 2.49, 7.42], [2.16, 1.25, 9.1], [0.0, 0.0, 11.06], [0.0, 2.49, 12.98], [2.16, 1.25, 14.67], [0.0, 0.0, 17.22], [-0.0, 2.53, 18.76], [2.15, 1.25, 20.82], [4.3, 7.46, 22.5], [-2.16, 6.23, 7.42], [0.0, 4.99, 9.1], [-2.16, 3.74, 11.06], [-2.16, 6.23, 12.98], [0.0, 4.98, 14.67], [-2.16, 3.74, 17.22], [-2.13, 6.21, 18.77], [-0.0, 4.98, 20.78], [6.43, 3.7, 22.44], [4.32, 2.49, 7.42], [6.48, 1.25, 9.1], [4.32, 0.0, 11.06], [4.32, 2.49, 12.98], [6.47, 1.25, 14.67], [4.32, 0.0, 17.22], [4.31, 2.49, 18.8], [6.47, 1.25, 20.82], [4.31, 0.1, 22.42], [2.16, 6.23, 7.42], [4.32, 4.99, 9.1], [2.16, 3.74, 11.06], [2.16, 6.23, 12.98], [4.32, 4.98, 14.67], [2.16, 3.74, 17.22], [2.13, 6.21, 18.77], [4.31, 4.96, 20.84], [2.2, 3.7, 22.44], [-0.03, 0.13, 35.78], [2.85, 6.78, 33.58], [7.16, 0.96, 32.45], [-0.03, 0.13, 31.32], [2.85, 6.78, 29.17], [-0.03, 0.14, 27.0], [7.16, 0.97, 25.83], [2.84, 6.77, 24.77], [2.85, 0.13, 35.78], [-2.9, 6.78, 33.58], [1.41, 0.96, 32.45], [2.85, 0.13, 31.32], [-2.91, 6.78, 29.17], [2.83, 0.15, 27.01], [1.41, 0.97, 25.83], [-2.89, 6.77, 24.77], [5.73, 0.13, 35.78], [-0.03, 6.78, 33.58], [4.29, 0.96, 32.45], [5.73, 0.13, 31.32], [-0.03, 6.78, 29.17], [5.75, 0.15, 27.01], [4.29, 0.98, 25.9], [-0.03, 6.78, 24.86], [-2.9, 5.12, 35.78], [4.29, 4.29, 33.58], [4.29, 5.95, 32.45], [-2.9, 5.12, 31.32], [4.29, 4.28, 29.17], [-2.93, 5.12, 27.01], [4.29, 5.95, 25.84], [4.29, 4.26, 24.72], [-0.03, 5.12, 35.78], [-1.47, 4.29, 33.58], [-1.47, 5.95, 32.45], [-0.03, 5.12, 31.32], [-1.47, 4.28, 29.17], [-0.03, 5.11, 27.04], [-1.47, 5.95, 25.93], [-1.47, 4.29, 24.85], [2.85, 5.12, 35.78], [1.41, 4.29, 33.58], [1.41, 5.95, 32.45], [2.85, 5.12, 31.32], [1.41, 4.28, 29.17], [2.88, 5.12, 27.01], [1.42, 5.95, 25.93], [1.42, 4.28, 24.84], [-1.47, 2.63, 35.78], [5.73, 1.79, 33.58], [5.73, 3.46, 32.45], [-1.47, 2.63, 31.32], [5.73, 1.79, 29.17], [-1.47, 2.6, 27.01], [5.71, 3.45, 25.89], [5.7, 1.81, 24.73], [1.41, 2.63, 35.78], [-0.03, 1.79, 33.58], [-0.03, 3.46, 32.45], [1.41, 2.63, 31.32], [-0.03, 1.79, 29.17], [1.41, 2.6, 27.01], [-0.03, 3.45, 25.91], [-0.03, 1.8, 24.75], [4.29, 2.63, 35.78], [2.85, 1.79, 33.58], [2.85, 3.46, 32.45], [4.29, 2.63, 31.32], [2.85, 1.79, 29.17], [4.29, 2.63, 27.01], [2.86, 3.45, 25.89], [2.88, 1.81, 24.73]], "relaxed_positions_A": [[0.0, 2.49, 7.42], [2.16, 1.25, 9.1], [0.0, 0.0, 11.06], [0.0, 2.49, 12.98], [2.16, 1.25, 14.67], [0.0, 0.0, 17.22], [0.02, 2.52, 18.75], [2.17, 1.31, 20.94], [4.43, 7.37, 22.6], [-2.16, 6.23, 7.42], [0.0, 4.99, 9.1], [-2.16, 3.74, 11.06], [-2.16, 6.23, 12.98], [0.0, 4.98, 14.67], [-2.16, 3.74, 17.22], [-2.12, 6.21, 18.76], [-0.01, 5.01, 20.72], [6.48, 3.76, 22.5], [4.32, 2.49, 7.42], [6.48, 1.25, 9.1], [4.32, 0.0, 11.06], [4.32, 2.49, 12.98], [6.47, 1.25, 14.67], [4.32, 0.0, 17.22], [4.36, 2.45, 18.87], [6.44, 1.28, 21.0], [4.3, -0.01, 22.48], [2.16, 6.23, 7.42], [4.32, 4.99, 9.1], [2.16, 3.74, 11.06], [2.16, 6.23, 12.98], [4.32, 4.98, 14.67], [2.16, 3.74, 17.22], [2.14, 6.19, 18.76], [4.3, 4.95, 20.9], [2.19, 3.76, 22.51], [-0.03, 0.14, 35.83], [2.85, 6.78, 33.63], [7.16, 0.97, 32.5], [-0.03, 0.14, 31.37], [2.85, 6.78, 29.22], [-0.04, 0.14, 27.05], [7.16, 0.97, 25.88], [2.82, 6.76, 24.83], [2.85, 0.14, 35.83], [-2.91, 6.78, 33.63], [1.41, 0.97, 32.5], [2.85, 0.14, 31.37], [-2.91, 6.78, 29.22], [2.83, 0.16, 27.07], [1.4, 0.97, 25.89], [-2.88, 6.76, 24.85], [5.73, 0.14, 35.83], [-0.03, 6.78, 33.63], [4.29, 0.97, 32.5], [5.72, 0.14, 31.37], [-0.03, 6.78, 29.22], [5.74, 0.15, 27.07], [4.28, 0.98, 25.94], [-0.02, 6.78, 24.93], [-2.91, 5.12, 35.83], [4.29, 4.29, 33.63], [4.29, 5.95, 32.5], [-2.91, 5.12, 31.37], [4.29, 4.29, 29.22], [-2.94, 5.12, 27.06], [4.28, 5.95, 25.89], [4.29, 4.27, 24.76], [-0.03, 5.12, 35.83], [-1.47, 4.29, 33.63], [-1.47, 5.95, 32.5], [-0.03, 5.12, 31.37], [-1.47, 4.29, 29.22], [-0.03, 5.12, 27.1], [-1.47, 5.95, 25.97], [-1.46, 4.28, 24.91], [2.85, 5.12, 35.83], [1.41, 4.29, 33.63], [1.41, 5.95, 32.5], [2.85, 5.12, 31.37], [1.41, 4.29, 29.22], [2.86, 5.12, 27.06], [1.41, 5.95, 25.97], [1.4, 4.29, 24.9], [-1.47, 2.63, 35.83], [5.73, 1.8, 33.63], [5.72, 3.46, 32.5], [-1.47, 2.63, 31.37], [5.72, 1.8, 29.22], [-1.48, 2.61, 27.06], [5.71, 3.45, 25.93], [5.7, 1.81, 24.81], [1.41, 2.63, 35.83], [-0.03, 1.8, 33.63], [-0.03, 3.46, 32.5], [1.41, 2.63, 31.37], [-0.03, 1.8, 29.22], [1.41, 2.61, 27.06], [-0.03, 3.44, 25.96], [-0.03, 1.82, 24.82], [4.29, 2.63, 35.83], [2.85, 1.8, 33.63], [2.85, 3.46, 32.5], [4.29, 2.63, 31.37], [2.85, 1.8, 29.22], [4.28, 2.64, 27.05], [2.85, 3.45, 25.92], [2.87, 1.8, 24.78]], "largest_force_eV_per_A": 0.027}, "notes_on_the_results": {"warnings": ["Sb₂Te has few states at its Fermi level, which its faces, strain or doping can therefore move, and it's calculated without spin–orbit coupling. On this k-mesh its slab shows a gap of 0.13 eV, within which that level is unsure, and the standard errors allow half of it."]}, "run_times": ["structure search with the learned potential PET-MAD and D3 (108 atoms): 123 s on 16 vCPUs (AMD EPYC).", "r²SCAN+rVV10 relaxation of a slab in our DFT code, 7 runs (36 to 108 atoms): 16 to 151 s each on 16 vCPUs (AMD EPYC, Intel Xeon).", "r²SCAN+rVV10 single point of a slab in our DFT code, 3 runs (108 atoms): 193 to 288 s each on 60 vCPUs (AMD EPYC, Intel Xeon).", "r²SCAN+rVV10 single point of a slab in our DFT code, 4 runs (36 to 72 atoms): 62 to 162 s each on 16 vCPUs (AMD EPYC)."]}